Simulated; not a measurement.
{"formula": "BaAs2O6", "space_group": "C2/c", "property": "refractive index and optical absorption", "method": {"name": "r²SCAN by independent particles, moved to HSE06's gap, without excitons, local fields, phonons or spin–orbit coupling", "program": "dft", "known_error": "In our tests on 54 crystals with direct gaps over 1.2 eV, it missed the refractive index measured below the gap by 3% on average, while Abbe numbers were about a quarter too high, and absorption near the edge was often only half the measured."}, "notes": ["The remaining notes are on the crystal's structure and ground state.", "A real form can lie above another if it is made at high pressure or temperature. DFT can also misrank two forms, as r²SCAN puts rutile above anatase, and hcp Co above bcc.", "The gap in r²SCAN is typically 20 to 30% too narrow, by our tests."], "structure": {"cell": {"a": 7.357, "b": 17.849, "c": 4.991, "beta": 128.47}, "sites": [["Ba", "4e", 0, 0.1442, 0.25], ["As", "4e", 0, 0.5344, 0.25], ["As", "4e", 0, 0.6878, 0.25], ["O", "8f", 0.1444, 0.2678, 0.6461], ["O", "8f", 0.1776, 0.4695, 0.606], ["O", "8f", 0.1834, 0.3844, 0.0375]], "relaxed_in": "r²SCAN", "starting_structure": "a calculated one from the Materials Project"}, "values": {"refractive_index_at_long_wavelengths": 1.78, "electronic_permittivity": 3.16, "refractive_index_at_589_nm": 1.8, "refractive_index_at_589_nm_by_polarisation": {"at 61° from c": 1.76, "along b": 1.82, "at 23° from a": 1.82}, "birefringence_at_long_wavelengths": 0.063, "birefringence_at_589_nm": 0.065, "abbe_number": 52, "onset_of_direct_absorption_at_1_per_μm_eV": 5.41, "onset_above_band_gap_eV": 0.41, "onset_of_direct_absorption_at_10_per_μm_eV": 6.25, "direct_absorption_at_589_nm_per_μm": 0, "efficiency_of_an_ideal_solar_cell_0.5_μm_thick_by_direct_absorption_percent": 0.0}, "ground_state": {"method": "r²SCAN", "program": "dft", "energy_above_hull_meV_per_atom": 10, "magnetic_order": "none"}, "notes_on_the_results": {"notes": ["Every transition is moved up by 1.15 eV, which makes the least direct gap 5.00 eV, as in HSE06. That is also its band gap.", "The transition across r²SCAN's least direct gap, at Γ, is weak: its Kane energy 2|p|²/m is 0.50 eV, as a mean over polarisations. The first transition at that point whose mean Kane energy is 1 eV or more lies 0.79 eV higher.", "Direct absorption that is under 1 per μm, but can still matter in a thick piece, begins at the least direct gap of 5.00 eV.", "Some polarisation reaches 1 per μm at 5.04 eV, and at 5.99 eV all of them do, a spread of 0.95 eV.", "Up to 12 eV, the mean ε₂, smoothed, has peaks of 1.9 at 7.9 eV and 3.8 at 10.3 eV.", "The onsets share the error of HSE06's gap. In our tests on crystals other than halides to which it gave 4 to 6 eV, HSE06 missed 14 measured band gaps by 0.4 eV on average, nearly always too narrow, and 28 edges of absorption by as much, either way.", "The remaining notes are on the crystal's structure and ground state.", "The crystal lies 10 meV per atom above another structure of this formula, one built by analogy with a form of SrAs₂O₆, in space group P6_3/mcm."]}, "run_times": {"this_property": ["HSE06 single point (18 atoms, 24 k-points): 38 s on 16 vCPUs (Intel Xeon).", "r²SCAN single point with independent-particle optics, 2 runs (18 atoms, 72 k-points): 15 s (1 k-point for the optics, 42 empty bands) and 8.9 min (65 empty bands) on 4 vCPUs (AMD EPYC).", "Together these used 47 vCPU-minutes."]}}